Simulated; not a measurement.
{"formula": "Ag2W2O7", "space_group": "P-1", "property": "self-trapping of a carrier as a small polaron", "of": {"carrier": "electron"}, "method": {"name": "r²SCAN supercell at one k-point, searched from several distortions in PBEsol, with the carrier's self-interaction avoided by taking its energy from an orbital of the distorted, neutral cell and its forces from a run with a twentieth of it, and corrected for the cell's size", "program": "VASP 6.6.1, with our DFT code for the permittivities, and pydefect 0.10.1 for the correction", "known_error": "In 34 cases in oxides and halides, of which only three were free holes, it agreed with measurement on whether a carrier traps itself."}, "notes": ["The supercell has 88 atoms, and its images lie 10.1 Å apart. In that cell, at one mean-value k-point, away from Γ, VASP relaxed five starting distortions with PBEsol, and then with r²SCAN the two lowest that stayed localised. In r²SCAN, at that k-point, the undistorted cell's lowest empty orbital is 54% on W, 31% on Ag and 15% on O, counting only what lies within spheres about the atoms, which would miss much of it if it is s-like. The electron's level is the energy of the lowest empty orbital of the distorted, neutral cell.", "The remaining notes are on the crystal's structure and ground state.", "r²SCAN puts Cu's and Ag's filled d levels too high, so such a compound's gap is typically 0.8 to 1.5 eV too narrow, and can close."], "caution": "Some of these results are doubtful; see the notes after them.", "structure": {"cell": {"a": 6.014, "b": 7.084, "c": 7.605, "alpha": 72.55, "beta": 85.53, "gamma": 76.52}, "sites": [["Ag", "2i", 0.2212, 0.2132, 0.2452], ["Ag", "2i", 0.2237, 0.835, 0.539], ["W", "2i", 0.2321, 0.2465, 0.7239], ["W", "2i", 0.2254, 0.7906, 0.046], ["O", "2i", 0.0733, 0.7865, 0.2954], ["O", "2i", 0.1075, 0.1426, 1.0018], ["O", "2i", 0.1654, 0.5052, 0.6983], ["O", "2i", 0.2771, 0.5361, 0.0686], ["O", "2i", 0.2987, 0.9016, 0.8046], ["O", "2i", 0.3424, 0.2271, 0.5051], ["O", "2i", 0.482, 0.816, 0.1536]], "relaxed_in": "r²SCAN", "starting_structure": "a measured one from the Crystallography Open Database"}, "values": {"trapping_energy_eV": null}, "ground_state": {"method": "r²SCAN", "program": "our DFT code", "energy_above_hull_meV_per_atom": 0, "magnetic_order": "none"}, "notes_on_the_results": {"notes": ["The numbers below aren't settled, and the electron may not be trapped at all, since it is spread over many atoms, and bound only by the correction for the cell's size.", "The electron may trap itself, but gains only 0.15 eV over a free one at the conduction-band bottom, which is within this method's error. Its level lies 0.50 eV below that edge, and the distortion costs 0.35 eV of that. But little of this electron lies on any one atom. Beside defects, such electrons came out up to 1 eV deeper than in HSE06, so it may really be free.", "11% of its orbital is on one Ag, with 24% in all on three more Ag and 36% in all on four W, up to 5.0 Å away. The first Ag's 4 bonds to O, of 2.26 to 2.56 Å, lengthen by between 0.03 and 0.13 Å.", "These energies already include pydefect's correction for the cell's small size, mostly for the ions' polarisation beyond it. It lowers the electron's energy by 0.20 eV and deepens its level by 0.40 eV, but those parts depend on the supercell, and only the totals belong to the crystal. The correction uses a high-frequency permittivity of 4.5 to 5.4 by axis, and a static permittivity of 10 to 21 by axis.", "Other starting structures left the electron on a single W (one with 6 O neighbours), 0.07 eV higher (too little to tell which is truly lower). Spin–orbit coupling is left out, which on W could change the trapping energy by a tenth of an eV or more.", "Hopping barrier: not settled, since at a hop's midpoint the carrier spreads too far for this cell to show whether it is still bound.", "The remaining notes are on the crystal's structure and ground state.", "The crystal's relaxation moved far from the starting structure."]}, "run_times": {"this_property": ["Our DFT code, r²SCAN single point (22 atoms, 36 k-points): 13 s on 4 vCPUs (Intel Xeon 6975P-C).", "Our DFT code, r²SCAN DFPT Γ-point phonons, permittivity and Born charges with their ground state (22 atoms, 60 k-points, further k-points of its own for the field's response): 10 s on one H100 GPU.", "pydefect, finite-size charge corrections, 7 runs: 2 to 4 s each on 4 vCPUs (AMD EPYC), summing to 21 s."]}}